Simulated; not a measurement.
{"step": "RuH2(PF3)4* → RuH(PF3)4* + H*", "face": "RuAl(110)", "about": "Part of a network of reactions for the thermal atomic layer deposition of RuAl on itself. The slab was cut from the crystal at rev-vdW-DF2's lattice (a = 2.993 Å), and is 6.3 Å thick, with its lowest 50% of atoms held and Al and Ru outermost. In rev-vdW-DF2 its surface energy is 42% above that of the lowest face that was tried, (100), at chemical potentials midway between those of the film's equilibria with its two neighbouring solids. In rev-vdW-DF2's tests of this slab with Cl, CO and an adatom, a finer k-mesh than the energies' moved an energy of adsorption by up to 0.007 eV (0.4%), a wider cell (where the site was the same) by 0.01 eV (0.6%), and more held layers by 0.05 eV (2.7%), where the percentages are of those energies' mean size. The clean slab has no moment in rev-vdW-DF2, but r²SCAN+rVV10 has a magnetic state that is 1 meV an atom lower, which isn't used.", "method": "Plane-wave PAW DFT in our DFT code. rev-vdW-DF2 made the structures and vibrations, from starts that learned potentials proposed, and r²SCAN+rVV10, optB88-vdW and RPBE are single points on those structures. optB88-vdW is close kin to rev-vdW-DF2, so their agreement shows little, and RPBE has no dispersion, so it binds large fragments too weakly. A star marks what is adsorbed. Each fragment is alone in its cell on a clean face, where a film that grows is crowded and rough. Energies are electronic, with no zero-point energy unless they say so. The slab is Al56Ru56, with its lowest 56 atoms held, in a cell of 1.77 nm² by 25 Å, with a dipole correction. Its k-mesh is 2×2 shifted for structures and 3×3 shifted for energies, which are extrapolated from a Gaussian smearing of 0.2 eV. Each energy had a search for lower electronic states. rev-vdW-DF2's also tested for a magnet, and the other methods have spin only where it found one. Wavenumbers are with the slab held still, so by the reduced mass the stretch of a bond to one of its atoms is too low, by up to about half where that atom is much the lighter. Reactants and products are each at their lowest found, and apart, from runs that aren't among those timed here. For a metal complex that any cycle doses, a whole silane, H2, O2, O3 and N2O, that is only among the forms in which it lands from the gas. Free molecules and solids were relaxed in rev-vdW-DF2 too, in cells and meshes of their own, and each method has one cutoff for them and the slab. Atoms count as bonded within 1.22 times the sum of their covalent radii plus 0.1 Å, and hollows of different stacking aren't told apart.", "search": "The learned potential PET-MAD began 18 scans and 40 guesses with the bonds half made, and refined the lowest, which it also tried at 24 other places. Another learned potential climbed from 32 copies of the lowest tops. DFT tried 5 of the lowest paths, and a lower one may exist. Moves between sites and conformers are taken to be faster than the step. One calculator jumped between all these structures, which is the likely cause of any warning on its trajectory's energy.", "known_errors": ["Against 15 barriers of small molecules on Ru, Rh, Ir and NiAl, derived from measurements (three are those of functionals that match molecular beams, one of them RPBE), the mean absolute error was 0.41 eV (46% of the mean size) in rev-vdW-DF2, 0.50 (55%) in r²SCAN+rVV10, 0.35 (39%) in optB88-vdW and 0.16 (18%) in RPBE. On average rev-vdW-DF2 put the 7 from the gas 0.56 eV (77%) too low, the 5 splittings on the surface 0.29 eV (31%) too low and the 3 recombinations 0.28 eV (22%) too high. In rev-vdW-DF2, 29 differences between them of over 0.2 eV (0.87 on average) were 58% off, and 86% had the right sign. So rev-vdW-DF2 missed our pass mark (0.2 eV and 25%, with differences under 50% off and 85% right in sign). RPBE met it. Trends between faces are barely tested. No measured case had a halogen, a precursor or a large ligand, or was on Mo or a silicide.", "In all 26 whole reactions that were checked against tabulated enthalpies (of metal halides, carbonyls and RuO₄), all four methods put the way from the gaseous precursor to the film too far uphill, by a mean 1.6 to 1.9 eV a molecule (47% to 57% of the mean size). Their spread doesn't show this error, and how it's shared among the steps is unknown.", "A random 162 steps were searched again on PET-MAD alone, about three times as hard and from another seed. In rev-vdW-DF2 its top was over 0.1 eV lower (about 14% of a typical barrier) in 24, and that much higher in 11. Only 10 of the lower ones were converged saddles that lead to the products, and those were at most 0.5 eV lower.", "As a test of the program alone, VASP made r²SCAN+rVV10 single points on the same structures for 1099 steps of smaller fragments without spin. Its barriers differed from our DFT code's by a mean 0.004 eV (0.6% of their mean size), and by at most 0.03."], "outcome": "The top is a saddle that was converged on DFT's forces, with a negative curvature along its mode. DFT relaxations from its two sides gave the structures before and after it. Those could stop at 0.05 eV/Å, so either may be a shelf and no true minimum. The Ru–H distance is already 2.06 Å in the minimum before this saddle, which is past what counts as a bond. ", "top_above_the_reactants_eV": {"rev-vdW-DF2": -0.03, "r²SCAN+rVV10": -0.08, "optB88-vdW": -0.01, "RPBE": 0.15, "range": "0.23 eV, of values near zero (0.07 eV without RPBE)"}, "top_above_the_free_molecule_eV": {"rev-vdW-DF2": -1.22, "r²SCAN+rVV10": -1.55, "optB88-vdW": -1.33, "RPBE": 0.5, "range": "2.05 eV, 178% of their mean size (0.33 eV without RPBE)", "signs": "differ, but only by RPBE's"}, "reaction_energy_eV": {"rev-vdW-DF2": -2.06, "r²SCAN+rVV10": -2.56, "optB88-vdW": -1.88, "RPBE": -1.22, "range": "1.34 eV, 69% of their mean size (0.68 eV without RPBE)", "signs": "agree"}, "rates": {"about": "By transition-state theory, at kT/h over the highest in free energy of the top and the two sides, with no tunnelling, diffusion or count of equivalent paths. Where two fragments meet, a constant is per site, and is to be multiplied by both coverages. The adsorbate's atoms vibrate harmonically on a rigid slab, with imaginary modes and those under 50 cm⁻¹ raised to that, which understates the entropy of what is loosely bound.", "°C": [200, 300, 400], "forward": {"rev-vdW-DF2_zero_point_change_to_the_top_eV": -0.02, "rev-vdW-DF2_prefactor_over_the_top_at_300_°C_per_s": "4.6e+12", "log10_rate_constant_per_s": {"rev-vdW-DF2": [13.0, 13.1, 13.1], "r²SCAN+rVV10": [13.0, 13.1, 13.1], "optB88-vdW": [12.9, 12.9, 12.9], "RPBE": [11.2, 11.5, 11.7], "range": [1.8, 1.6, 1.4], "range_without_RPBE": [0.1, 0.2, 0.2]}}, "backward": {"rev-vdW-DF2_zero_point_change_to_the_top_eV": -0.02, "rev-vdW-DF2_prefactor_over_the_top_at_300_°C_per_s": "2.4e+14", "log10_rate_constant_per_s": {"rev-vdW-DF2": [-7.3, -3.3, -0.6], "r²SCAN+rVV10": [-12.7, -7.8, -4.3], "optB88-vdW": [-5.4, -1.9, 0.5], "RPBE": [-0.1, 2.4, 4.3], "range": [12.6, 10.2, 8.6], "range_without_RPBE": [7.3, 5.9, 4.8]}}, "from_the_gas": {"about": "Of an ideal gas that is trapped at every collision, and then either leaves or takes this step, on 15 sites a nm².", "collisions_per_site_and_s_at_10_Pa": [3800.0, 3400.0, 3200.0], "log10_chance_per_collision": {"rev-vdW-DF2": [0.0, 0.0, 0.0], "r²SCAN+rVV10": [0.0, 0.0, 0.0], "optB88-vdW": [0.0, 0.0, 0.0], "RPBE": [-10.8, -9.8, -9.1], "range": [10.8, 9.8, 9.1], "range_without_RPBE": [0.0, 0.0, 0.0]}}}, "in_rev-vdW-DF2": {"apart": {"RuH2(PF3)4*": "Ru to 1 Ru; H to 1 Ru (×2)", "RuH(PF3)4*": "Ru to 1 Al and 2 Ru; F to 1 Ru (×2); P to 1 Ru (×2); H to 1 Al and 2 Ru", "H*": "H to 2 Ru"}, "along_the_path": {"before": {"eV_against_the_top_on_the_structures_mesh": -0.07, "parting_Ru1–H19_Å": 2.06, "bonded": "Ru to 1 Ru; H to 1 Ru; H to 1 Al and 2 Ru"}, "top": {"eV_against_the_top_on_the_structures_mesh": 0.0, "parting_Ru1–H19_Å": 1.89, "bonded": "Ru to 1 Ru; H to 1 Ru (×2)"}, "after": {"eV_against_the_top_on_the_structures_mesh": -2.69, "parting_Ru1–H19_Å": 3.17, "bonded": "Ru to 2 Al and 2 Ru; P to 1 Ru (×2); H to 2 Ru (×2)"}}, "at_the_top": {"bonds_to_the_slab_Å": {"Ru1–Ru(s)": [3.1], "H18–Ru(s)": [1.79], "H19–Ru(s)": [1.77]}, "own_bonds_Å": {"Ru1–P3": 2.3, "F2–P3": 1.58, "P3–F4": 1.58, "P3–F5": 1.59, "Ru1–P7": 2.25, "F6–P7": 1.57, "P7–F8": 1.57, "P7–F9": 1.58, "Ru1–P11": 2.27, "F10–P11": 1.59, "P11–F12": 1.57, "P11–F13": 1.58, "Ru1–P15": 2.24, "F14–P15": 1.57, "P15–F16": 1.58, "P15–F17": 1.58, "Ru1–H18": 1.88, "Ru1–H19": 1.89}, "bader_charge_e": -0.5, "bader_charges_e": {"Ru1": 0.16, "F2": -0.81, "P3": 2.3, "F4": -0.82, "F5": -0.79, "F6": -0.79, "P7": 2.4, "F8": -0.78, "F9": -0.8, "F10": -0.79, "P11": 2.36, "F12": -0.81, "F13": -0.81, "F14": -0.78, "P15": 2.42, "F16": -0.79, "F17": -0.79}, "work_function_eV": {"clean": 4.91, "with_it": 4.84}, "d_band_centre_of_the_bonded_atoms_when_clean_eV": -0.83, "largest_move_of_a_slab_atom_Å": 0.18, "wavenumbers_cm-1": "315i 13 17 24 30 36 40 43 65 68 74 76 94 100 104 107 162 176 181 186 190 197 202 202 214 267 287 297 316 327 349 353 364 368 382 396 464 473 477 483 497 767 781 785 795 798 812 812 827 838 842 849 853 863 920 1212 1301", "structure_Å": "Ru1 0.00 0.00 2.95; F2 1.01 -3.30 2.75; P3 -0.14 -2.29 3.14; F4 -1.41 -3.19 2.87; F5 -0.10 -2.62 4.70; F6 -2.99 -1.11 3.99; P7 -1.94 0.06 4.09; F8 -1.87 0.15 5.66; F9 -2.92 1.27 3.84; F10 -0.03 2.58 4.79; P11 0.09 2.26 3.24; F12 1.38 3.12 2.99; F13 -1.03 3.27 2.78; F14 1.41 -0.21 5.94; P15 1.71 -0.13 4.40; F16 2.78 1.02 4.44; F17 2.70 -1.35 4.30; H18 1.45 0.11 1.76; H19 -0.92 0.30 1.33; Ru(s) 1.06 0.79 0.15; Ru(s) -1.35 -0.93 0.14"}}, "notes": ["RuH2(PF3)4* is taken as it lands from the gas, with no full bond from its Ru to the slab. A form with one may be much lower, and may be the one in which it lands on another face.", "Whatever has over nine atoms other than H is in a wider cell than the rest. Each energy is taken against its own cell's clean slab.", "Past the top further bonds part, to give RuH(PF3)3* + PF3* + H*, so the path doesn't end at the equation's products, and any backward rate follows only from detailed balance.", "In RPBE the reactant lies above the free molecule at this structure, so that method's rates here mean little.", "In rev-vdW-DF2, r²SCAN+rVV10 the top lies below the reactants or the products, so the barrier is only the rise to the higher of those."], "doubts": ["Some of these results are doubtful; see the notes after them."], "notes_on_the_results": {"doubts": ["RuH2(PF3)4* has a pose 0.10 eV lower in rev-vdW-DF2 that counts as broken, though its Ru–H distance is only 2.06 Å, so its energy depends on where a bond is taken to end."]}, "run_times": ["a search for a fragment's poses with the learned potential PET-MAD (131 atoms): 2,151 s on 16 vCPUs (AMD EPYC).", "a search for a step's saddles with the learned potential PET-MAD (131 atoms): 5,716 s on 16 vCPUs (Intel Xeon).", "rev-vdW-DF2 search for a saddle and its ends in our DFT code, with the learned potential PET-MAD choosing the steps, 4 runs (131 atoms): 926 to 9,127 s each on 16 vCPUs (AMD EPYC, Intel Xeon).", "rev-vdW-DF2 relaxation of a slab in our DFT code (112 atoms): 59 s on 16 vCPUs (Intel Xeon).", "rev-vdW-DF2 single point on a slab in our DFT code, with a search for lower electronic states, 3 runs (112 to 131 atoms): 43 to 1,091 s each on 16 vCPUs (AMD EPYC, Intel Xeon).", "r²SCAN+rVV10 single point on a slab in our DFT code, with a search for lower electronic states, 2 runs (112 to 131 atoms): 177 to 256 s each on 16 vCPUs (AMD EPYC).", "optB88-vdW single point on a slab in our DFT code, with a search for lower electronic states, 2 runs (112 to 131 atoms): 135 to 302 s each on 16 vCPUs (Intel Xeon).", "RPBE single point on a slab in our DFT code, with a search for lower electronic states, 2 runs (112 to 131 atoms): 69 to 77 s each on 16 vCPUs (AMD EPYC).", "searches for saddles and their ends with a learned potential, and not DFT (131 atoms): 42 s on one shared H100.", "rev-vdW-DF2 relaxation of a held top in our DFT code, with the learned potential PET-MAD choosing the steps, 2 runs (131 atoms): 98 to 306 s each on 16 vCPUs (AMD EPYC, Intel Xeon).", "rev-vdW-DF2 force constants of an adsorbate by finite differences in our DFT code, 4 runs (131 atoms): 521 to 2,186 s each on 16 vCPUs (AMD EPYC, Intel Xeon)."]}